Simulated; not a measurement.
{"formula": "Sr2Cu(PO4)2", "space_group": "C2/m", "property": "lattice thermal conductivity", "of": {"temperature_K": 600}, "method": {"name": "the phonons' Boltzmann equation with three-phonon, four-phonon and isotope scattering but none by spins, and wave-like tunnelling between branches, on forces from r²SCAN", "program": "The DFT code, phono3py 4.13 and FourPhonon 1.3, with our own scripts for the force constants", "known_error": "In our test of r²SCAN near 300 K on 7 crystals with such strongly damped phonons, it was typically a factor of 1.4 from the measured value, and mostly too low. None of those was a metal or a magnet, or held hydrogen."}, "notes": ["The crystal is taken as perfectly ordered, and any mixing of its elements on one kind of site, as in a solid solution, would usually lower the conductivity, and greatly if their masses differ widely.", "The conductivity is a mean over directions, for the perfect lattice as it is at 0 K, whether or not that survives to this temperature.", "The force constants were fitted to the forces in 54 randomly displaced supercells, with Born charges found by perturbation theory with PBEsol+U, on the crystal as relaxed in that, with a U of 7 eV on Cu.", "The strongest bonds set the cubic forces' share, which says little of a loosely held atom.", "The carriers' medians are weighted by the heat that each mode carries, and that of the free path needn't be the product of the other two. These medians follow whichever modes still carry the heat, so more scattering can raise them.", "Branches are counted from the lowest at each wavevector.", "The phonons' mesh has 630 wavevectors, and a listed mode's share of the heat is that of all its equivalent wavevectors together. The modes nearest Γ also stand for the longer waves that the mesh misses, so their shares, and those of the lowest frequencies, depend on the mesh. The four-phonon rates are sampled at random, so the lifetime and share of a mode that is scattered mostly that way can be far off.", "Tunnelling between branches is in the conductivity, and is left out of the shares of the heat and of the medians.", "An element's sites are numbered in the order in which the structure lists them.", "The heat capacity and the diffusivity too are the vibrations' alone.", "Wavevectors q are in the reciprocal axes of the conventional cell.", "The remaining notes are on the crystal's structure and ground state.", "r²SCAN can choose the wrong magnetic order, or give one to a crystal that really has none."], "caution": "Some of these results are doubtful; see the notes after them.", "values": {"conductivity_W_per_m_K": 1.7, "conductivity_by_axis_W_per_m_K": {"a": 1.7, "b": 2.0, "c": 1.4}, "isotopically_pure_conductivity_W_per_m_K": 1.7, "conductivity_in_100_nm_grains_W_per_m_K": 1.5, "conductivity_by_axis_within_one_100_nm_grain_W_per_m_K": {"a": 1.5, "b": 1.9, "c": 1.2}, "frequency_below_which_heat_is_carried_in_100_nm_grains_cm-1": {"50%": 70, "90%": 442}, "percent_of_heat_by_the_lowest_three_branches_in_100_nm_grains": 67, "lattice_thermal_diffusivity_mm2_per_s": 0.66, "isochoric_heat_capacity_MJ_per_m3_K": 2.57, "heat_carriers": {"median_free_path_nm": 6.6, "median_speed_km_per_s": 2.7, "median_lifetime_ps": 2.0, "percent_of_heat_capacity_that_carries_half_the_heat": 1.3}, "frequency_below_which_heat_is_carried_cm-1": {"50%": 65, "90%": 336}, "percent_of_heat_by_frequency_cm-1": {"0 to 100": 72, "100 to 200": 14, "200 to 300": 3, "300 to 400": 2, "400 to 500": 2, "500 to 600": 2, "600 to 700": 1, "over 700": 5}, "percent_of_heat_by_branch": {"1": 22, "2": 26, "3": 22, "4": 3, "5": 2, "6": 1, "7 to 39": 24}, "modes_that_carry_the_most_heat": [{"branch": 3, "at": "q = (1/5, 0, 0)", "equivalent_wavevectors": 2, "frequency_cm-1": 35, "speed_km_per_s": 5.7, "lifetime_ps": 12, "percent_of_heat": 3.1}, {"branch": 2, "at": "q = (1/5, 0, 0)", "equivalent_wavevectors": 2, "frequency_cm-1": 18, "speed_km_per_s": 2.9, "lifetime_ps": 41, "percent_of_heat": 2.8}, {"branch": 3, "at": "q = (0, 1/9, 0)", "equivalent_wavevectors": 2, "frequency_cm-1": 49, "speed_km_per_s": 6.0, "lifetime_ps": 5.3, "percent_of_heat": 2.1}, {"branch": 2, "at": "q = (1/5, 1/9, 0)", "equivalent_wavevectors": 4, "frequency_cm-1": 33, "speed_km_per_s": 3.5, "lifetime_ps": 8.9, "percent_of_heat": 1.9}, {"branch": 1, "at": "q = (1/5, 1/9, 0)", "equivalent_wavevectors": 4, "frequency_cm-1": 22, "speed_km_per_s": 2.6, "lifetime_ps": 14, "percent_of_heat": 1.6}, {"branch": 2, "at": "q = (0, 0, 1/7)", "equivalent_wavevectors": 2, "frequency_cm-1": 21, "speed_km_per_s": 2.8, "lifetime_ps": 20, "percent_of_heat": 1.6}, {"branch": 3, "at": "q = (1/5, 1/9, −1/7)", "equivalent_wavevectors": 4, "frequency_cm-1": 57, "speed_km_per_s": 5.2, "lifetime_ps": 3.4, "percent_of_heat": 1.6}, {"branch": 3, "at": "q = (0, 1/9, 1/7)", "equivalent_wavevectors": 4, "frequency_cm-1": 54, "speed_km_per_s": 5.2, "lifetime_ps": 3.0, "percent_of_heat": 1.4}], "heat_capacity_weighted_anharmonic_linewidth_percent_of_frequency": 5.5, "cubic_forces_at_classical_thermal_displacements_percent_of_harmonic": 20, "four_phonon_percent_of_heat_carrying_phonons_scattering": 23, "tunnelling_percent_of_conductivity": 24}, "structure": {"cell": {"a": 11.536, "b": 5.079, "c": 6.578, "beta": 106.5}, "sites": [["Sr", "4i", 0.3286, 0, 0.2839], ["Cu", "2a", 0, 0, 0], ["P", "4i", 0.3577, 0, 0.7914], ["O", "4i", 0.229, 0, 0.64], ["O", "4i", 0.4511, 0, 0.6696], ["O", "8j", 0.13, 0.2548, 0.0608]], "relaxed_in": "r²SCAN", "starting_structure": "a calculated one from the Open Quantum Materials Database"}, "ground_state": {"method": "r²SCAN", "program": "dft", "energy_above_hull_meV_per_atom": 0, "magnetic_order": "antiferromagnetic"}, "notes_on_the_results": {"notes": ["The forces are those of the antiferromagnetic state that was calculated, at 0 K. Its spins then have less symmetry than the crystal, so the fit averages the force constants over their domains, and misses the harmonic forces by 0.6%. Heat that the spins carry is left out, and so is their scattering of phonons. That scattering would lower the lattice's part, above all where the spins are disordered. In our test at 300 K, MnF₂, MnO and MnTe, and NiO and Fe₂O₃ with a U, came out at 0.7 to 1.4 times their measured conductivities, but Cr₂O₃ at 3.4 times.", "The conductivity would be 28% higher without four-phonon scattering, and 1% lower in the relaxation-time approximation.", "Our own correction for the longest sound waves, which phono3py's mesh samples poorly, gives 9% of the conductivity.", "The grains' walls are taken to scatter every phonon. The conductivity in grains includes 0.41 W/(m K) of tunnelling, which was calculated again with the walls' scattering added to the modes' widths. The values by axis within one grain include tunnelling.", "Tunnelling isn't calculated again for the mean values without four-phonon scattering and with one isotope of each element, but is held at 0.41 W/(m K).", "By the fitted force constants, the lowest optical mode at Γ is 91 cm⁻¹, moving the atoms mostly along b, with 65% of its kinetic energy on Sr and 26% on O (16% on O2); and the lowest mode of the waves that double the cell, at q = (0, 0, 1/2), is 49 cm⁻¹, moving the atoms mostly along b, with 43% of its kinetic energy on Sr, 26% on O (20% on O3), 18% on Cu and 13% on P. A mode can be low because its atoms are heavy, so these shares needn't show which atom is held most loosely.", "At 600 K its phonons are strongly damped. Heat then also shifts their frequencies, which is left out, and can change the value by a third or more.", "A separate calculation of its harmonic spectrum, by frozen waves, found no imaginary mode at its own wavevectors.", "The remaining notes are on the crystal's structure and ground state.", "The crystal's relaxation began in space group P-1 with 13 atoms in the primitive cell, and ended within 0.03 Å of the higher symmetry of space group C2/m.", "Without a U, the gap in r²SCAN of a compound with moments on an open d shell can be several times too narrow."]}, "run_times": {"this_property": ["Drawing of randomly displaced supercells: 2 s on 4 vCPUs (Intel Xeon).", "r²SCAN single point, 58 runs (spin-polarised): from 16 s (78 atoms, 6 k-points) to 1.9 min (130 atoms, 12 k-points) on 16 vCPUs (AMD EPYC), summing to 46 min.", "PBEsol+U single point, 3 runs (26 atoms, spin-polarised): from 8 s (32 k-points) to 18 s (108 k-points) on 16 vCPUs (AMD EPYC), summing to 36 s.", "PBEsol+U search for the lowest filling of the orbitals (26 atoms, 12 k-points, spin-polarised, light settings): 20 s on 4 vCPUs (AMD EPYC).", "PBEsol+U relaxation (26 atoms, 32 k-points, spin-polarised, 6 steps): 16 s on 16 vCPUs (AMD EPYC).", "PBEsol+U single point with band energies, 3 runs (26 atoms, 108 k-points, spin-polarised): from 21 s (bands at 15 k-points) to 55 s (bands at 135 k-points) on 16 vCPUs (AMD EPYC), summing to 1.9 min.", "PBEsol+U DFPT permittivity and Born charges with their ground state (26 atoms, 48 k-points, further k-points of its own for the field's response, spin-polarised): 58 s on 16 vCPUs (AMD EPYC).", "phono3py and FourPhonon, phonon Boltzmann transport with three-phonon scattering and randomly sampled four-phonon processes, after a fit of force constants to given forces (13 atoms, 630 three-phonon q-points): 6.2 min on 16 vCPUs (AMD EPYC).", "Together these used 15 vCPU-hours."]}}